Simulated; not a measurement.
{"formula": "CrRh4", "space_group": "I4/mmm", "property": "electric field gradients and quadrupole couplings", "method": {"name": "r²SCAN", "program": "dft", "known_error": "In our tests on 74 crystals, none a known magnet or with a U, 83 quadrupole couplings lay typically 10% from the measured ones, but small ones can be far off, and in four salts with nearly degenerate d orbitals Fe's Mössbauer splittings were mostly 1.6 to 3 times too large."}, "notes": ["The gradients are for atoms at rest. Vzz is the tensor's principal value of largest size. A coupling is the size of eQVzz/h, for the isotope's tabulated quadrupole moment Q (Stone, IAEA, INDC(NDS)-0833, 2021). A site's number counts its element's sites in the structure's order.", "The gradients are those of the magnetic state, whose order, uneven filling of the orbitals or slight distortion can give a site a gradient or an asymmetry that the structure's symmetry forbids. Where it makes a site's atoms differ, the largest is given. An NQR line leaves out the hyperfine field of that order, which would split it.", "The remaining notes are on the crystal's structure and ground state.", "Another structure of this formula, one from Alexandria in space group I4/m, lies 9 meV per atom below the crystal.", "r²SCAN puts the magnetic metals Cr, Fe and Co too low in energy beside many of their compounds, so one that has been made can seem unstable, most of all where that element is among its competing phases.", "r²SCAN can give a metal moments that are too large, or that the real one lacks, and can choose the wrong order."], "caution": "Some of these results are doubtful; see the notes after them.", "structure": {"cell": {"a": 2.682, "c": 18.898}, "sites": [["Cr", "2a", 0, 0, 0], ["Rh", "4e", 0, 0, 0.2005], ["Rh", "4e", 0, 0, 0.4023]], "relaxed_in": "r²SCAN", "starting_structure": "a calculated one from the Alexandria database"}, "values": {"sites": {"Cr": {"Vzz_1e21_V_per_m2": -1.26, "asymmetry": 0.18, "Vzz_axis": "along c", "isotope": "53Cr", "quadrupole_coupling_size_MHz": 4.56, "highest_NQR_line_MHz": 2.29}, "Rh1": {"Vzz_1e21_V_per_m2": null}, "Rh2": {"Vzz_1e21_V_per_m2": 1.26, "asymmetry": 0.02}}}, "ground_state": {"method": "r²SCAN", "program": "dft", "energy_above_hull_meV_per_atom": 45, "magnetic_order": "antiferromagnetic"}, "notes_on_the_results": {"notes": ["In 10²¹ V/m², Vzz comes out as −0.14 (asymmetry 0.19) at Rh1. That isn't given as a value, since it changes much with the k-points.", "By Löwdin's projections, Cr's d orbitals hold 4.94 electrons, and dxy + dx²−y² − (dxz + dyz)/2 − dz² is +0.03, with z along the axis of Vzz. These counts move charge from anions to cations, so they compare only between sites with like neighbours, and to about 0.03 electron. A positive imbalance makes Vzz more positive, but uneven p orbitals, which aren't counted, often outweigh it.", "At Rh2, a coarser mesh of k-points may change the gradient by up to a quarter, or by 0.04 × 10²¹ V/m² where it is small."]}, "run_times": {"this_property": ["r²SCAN single point with electric field gradients, 2 runs (10 atoms, spin-polarised): 39 s (1,512 k-points) and 67 s (2,700 k-points) on 16 vCPUs (Intel Xeon).", "r²SCAN single point (10 atoms, 640 k-points, spin-polarised): 52 s on 16 vCPUs (Intel Xeon).", "Together these used 42 vCPU-minutes."]}}